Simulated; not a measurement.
{"property": "XPS core-level shifts at a defect", "host": "diamond", "formula": "C", "space_group": "Fd-3m", "defect": "O on a site of C", "symbol": "O_C(-2)", "charge": -2, "series": ["Core-level shifts of O in diamond", "Core-level shifts of the host's atoms around a guest on a site of C in diamond"], "method": "Every value is calculated by DFT, and not measured, in the plane-wave PAW program VASP 6.6.1. The cell has 216 sites, on a lattice from r²SCAN in our DFT code, with one mean-value k-point, a cutoff of 410 eV and the PAW files C and O. The start is the lowest state of this charge in an earlier search of many sites, shapes and spins, in r²SCAN and HSE06. Its relaxation is in the meta-GGA r²SCAN, as a closed shell. That state's bonds, charges and core levels are used to choose at most three atoms, within 5.5 Å of the defect. On that structure, r²SCAN, the screened hybrid HSE06 and the GGA PBEsol give each one's binding energy as the difference of two total energies (ΔSCF), without and with a whole core hole. Its electron leaves the cell, the valence electrons relax, and the atoms and the other core electrons are held. The hole has no spin, and there is no spin–orbit coupling. Such an energy holds a constant of the PAW file, so only its shift is given, from a reference in the same supercell. Our own code aligns each cell with the perfect one by its far atoms' core levels, and takes out the potential of a charged defect's images, as Kumagai and Oba's point charges (Phys. Rev. B 89, 195205) in the crystal's calculated static permittivity. The warm-ups start from neutral atoms' density, which in a charged cell draws a harmless warning from VASP's mixer (BRMIX).", "definitions": "A positive shift is to a higher binding energy. It's that between two peaks of one sample, with one Fermi level, in the limit of few defects. A defect that moves the Fermi level also moves all the peaks together, which isn't counted. A charged defect's own potential is counted, with no screening by free carriers or by a nearby defect of the other sign. The initial-state part is from the Kohn–Sham core level in the ground state, and the screening part is the rest, which is negative where the electrons screen the hole better than at the reference. The final state is the one that an SCF with a closed shell reached, and there are no satellites, widths or intensities. Few atoms lie beside a dilute defect, so a shift doesn't show that its peak could be seen. A small v is a vacancy.", "lab_check": "This method missed its lab check, whose mark was a mean miss of 25%. On 36 shifts of a host's atom with one or two known bonds changed, r²SCAN's mean miss was 0.63 eV, or 56% of the measured shifts' mean size (59% in HSE06 and 52% in PBEsol). Of the 34 that were measured at 0.3 eV or more, it gave 33 the right sign and 1 almost no shift, but it gave the smaller shift of Si–H in silicon the wrong sign. All are lines of O, C, Si, Ge or As, so no metal's line was checked, and none was measured at a lone defect in a bulk crystal. They are of the same bond at a surface, at an interface or in a film, where its strain, screening and charge differ. Our shift was too large in 13 of the 14 where our defect was charged (mostly O–H), and too small in 15 of the 22 where it was neutral. On 6 shifts between two forms of a guest, mostly in heavily doped or implanted samples, r²SCAN's mean miss was 2.55 eV (89%), with every sign right. Most of that miss is from two shifts in SiO₂ between forms of opposite charge, which it made about 2.5 times too large.", "known_error": "In our tests in r²SCAN, a cell about twice as large moved 35 shifts at 16 charged defects by a mean 0.02 eV (1.5% of their mean size) and at most 0.08, and 12 shifts at 6 neutral ones by a mean 0.04 eV (6%) and at most 0.15, at a deep defect in silicon. A cutoff of 600 eV with harder PAW files for the light elements moved 20 shifts by a mean 0.01 eV (0.7%). Like atoms' core levels in the perfect cells differ by up to 0.04 eV, and mostly by under 0.01, so a shift of under 0.1 eV means little. Searching 61 defects again, with three times the random moves, found a lower state at 7 of their 183 stable charges (4%).", "notes": ["With one k-point, atoms that should be alike beside a deep defect in silicon can differ in their places and shifts, and the most shifted of them is the one given. This host has shown the same error."], "lines": [{"line": "O 1s", "atom": "O1", "which": "the defect's own O", "neighbours_in_r²SCAN": "2 C at 1.37 Å", "against": "the line of O_i(0) in the same crystal", "shift_eV": {"r²SCAN": -2.09, "HSE06": -2.18, "PBEsol": -2.04}, "agreement_between_methods": "The three methods agree on the sign. They span 0.14 eV, or 7% of their mean size.", "parts_in_r²SCAN_eV": {"initial_state": -1.4, "screening": -0.69}, "alignment_and_images_included_in_r²SCAN_eV": -1.29, "reference_sites_in_r²SCAN": [{"neighbours": "2 C at 1.27 Å"}]}, {"line": "C 1s", "atom": "C2", "which": "the C whose bonds the defect changes most, or one of several such, which is on or near a site of its own, 1.4 Å from the nearest part of the defect", "neighbours_in_r²SCAN": "1 O at 1.37 Å and 3 C at 1.51 to 1.59 Å", "against": "the line of C in the perfect crystal", "shift_eV": {"r²SCAN": -0.22, "HSE06": -0.23, "PBEsol": -0.3}, "agreement_between_methods": "The three methods agree on the sign. They span 0.08 eV, or 32% of their mean size.", "parts_in_r²SCAN_eV": {"initial_state": -0.22, "screening": 0.0}, "alignment_and_images_included_in_r²SCAN_eV": -1.21, "reference_sites_in_r²SCAN": [{"neighbours": "4 C at 1.54 Å"}]}, {"line": "C 1s", "atom": "C5", "which": "of the C at and around the defect, the one with the largest initial-state shift, which is on or near a site of its own, 2.1 Å from the nearest part of the defect", "neighbours_in_r²SCAN": "3 C at 1.45 to 1.46 Å", "against": "the line of C in the perfect crystal", "shift_eV": {"r²SCAN": -5.69, "HSE06": -5.94, "PBEsol": -5.48}, "agreement_between_methods": "The three methods agree on the sign. They span 0.46 eV, or 8% of their mean size.", "parts_in_r²SCAN_eV": {"initial_state": -5.28, "screening": -0.41}, "alignment_and_images_included_in_r²SCAN_eV": -1.19, "reference_sites_in_r²SCAN": [{"neighbours": "4 C at 1.54 Å"}]}], "structure_in_r²SCAN": {"shape": "One O lies 0.45 Å from a 4-fold site of C, with 2 C at 1.37 Å.", "largest_force_eV_per_Å": 0.02, "triplet_above_the_closed_shell_at_this_structure_and_k_point_eV": 1.09, "nearest_and_most_shifted_atoms": {"columns": "atom, x, y and z (Å from the defect's middle), and initial-state shift (eV; C 1s and O 1s) from its own site in the perfect crystal, or for one of the defect's own atoms from its reference", "rows": ["O1 0.000 0.000 0.000 -1.40", "C2 0.864 0.891 -0.582 -0.22", "C3 -0.891 -0.864 -0.583 -0.22", "C4 1.034 -1.034 1.519 -5.15", "C5 -1.061 1.061 1.514 -5.28", "C6 -0.009 -1.790 -1.384 -1.35", "C7 1.790 0.009 -1.384 -1.35", "C8 -0.020 1.814 -1.381 -1.35", "C9 -1.814 0.020 -1.381 -1.35", "C10 1.719 1.747 0.445 -1.15", "C11 -1.747 -1.719 0.445 -1.15", "C12 1.772 -1.773 0.489 -1.92", "C13 0.886 -0.886 -2.259 -1.15", "C14 -1.799 1.799 0.490 -1.95", "C15 -0.914 0.914 -2.258 -1.17", "C16 2.645 -0.876 -0.441 -1.31", "C17 1.769 -0.023 2.247 -2.10", "C18 0.023 -1.769 2.247 -2.10", "C19 -0.053 1.796 2.246 -2.13", "C20 -1.796 0.053 2.246 -2.13"]}, "references": {"O_i(0)": "One O lies 0.88 Å from a 4-fold site of C, with 2 C at 1.27 Å. Of the host's other atoms, these have drawn apart: C–C from 1.54 to 2.38 Å."}, "primitive_cell_Å": ["0.0000 1.7799 -1.7799", "-1.7799 -1.7799 0.0000", "0.0000 1.7799 1.7799"], "supercell_matrix": [[-3, 0, 3], [-3, 0, -3], [-3, -6, -3]], "nearest_image_Å": 10.7}, "run_times": ["r²SCAN relaxation in VASP, with core levels and a triplet's single point, 2 runs (216 to 217 atoms): 361 to 379 s each on 16 vCPUs (AMD EPYC).", "r²SCAN relaxation of the perfect cell in VASP, with core levels and Bader charges (216 atoms): 156 s on 16 vCPUs (AMD EPYC).", "r²SCAN single point in VASP, and its Bader charges in critic2 (216 atoms): 141 s on 16 vCPUs (AMD EPYC).", "r²SCAN single points without a core hole and with each, in VASP, from a semilocal warm-up, 3 runs (216 to 217 atoms): 153 to 542 s each on 16 vCPUs (AMD EPYC).", "HSE06 single point without a core hole, in VASP, from a semilocal warm-up, 3 runs (216 to 217 atoms): 314 to 385 s each on 16 vCPUs (AMD EPYC).", "HSE06 single point with a core hole, in VASP, from a semilocal warm-up, 5 runs (216 to 217 atoms): 318 to 451 s each on 16 vCPUs (AMD EPYC, Intel Xeon).", "PBEsol single points without a core hole and with each, in VASP, from a semilocal warm-up, 3 runs (216 to 217 atoms): 142 to 275 s each on 16 vCPUs (AMD EPYC).", "PBEsol single point without a core hole, in VASP, from a semilocal warm-up (216 atoms): 80 s on 16 vCPUs (AMD EPYC)."]}